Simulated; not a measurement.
{"formula": "Cu2Au", "space_group": "I4/mmm", "property": "Bader charges", "method": {"name": "r²SCAN, with Bader's analysis of the density", "program": "our DFT code", "known_error": "In our tests on over 100 crystals, our DFT code's and VASP's mean charges of an element differed by 0.01 e in the median, and by about 0.3 e at most, in perchlorates, where our DFT code's match a calculation with all the electrons."}, "notes": ["A Bader charge is not an oxidation state: in a salt it's usually smaller, and in an alloy it also counts how the atoms share the space.", "Our own script averages the atoms' charges, and gives any maximum of the density on a bond between two like atoms of a non-metal or metalloid to those atoms.", "Electrons between the atoms, as in an electride, count as an atom's unless the density has a maximum there.", "The values leave out spin–orbit coupling."], "structure": {"cell": {"a": 3.078, "c": 8.564}, "sites": [["Cu", "4e", 0, 0, 0.3217], ["Au", "2a", 0, 0, 0]], "relaxed_in": "r²SCAN", "starting_structure": "a calculated one from the Alexandria database"}, "values": {"mean_charges_e": {"Cu": 0.22, "Au": -0.45}, "mean_basin_volumes_Å3": {"Cu": 11.2, "Au": 18.1}}, "ground_state": {"method": "r²SCAN", "program": "our DFT code", "energy_above_hull_meV_per_atom": 25, "magnetic_order": "none"}, "notes_on_the_results": {"notes": ["The remaining notes are on the crystal's structure and ground state.", "Another structure of this formula, one from Alexandria in space group Cmcm, lies 18 meV per atom below the crystal."]}, "run_times": {"this_property": ["Our DFT code, r²SCAN single point with Bader charges (3 atoms, 5,400 k-points): 24 s on 4 vCPUs (Intel Xeon)."]}}